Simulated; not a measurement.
{"step": "Ru(C6H6)(chd)* → Ru(cyclo[CCHCHCHCHCH])(chd)* + H*", "covered_by": "O*, 10 in the cell, or 5.9 a nm²", "abbreviations": {"chd": "1,3-cyclohexadiene, C6H8", "C6H6": "benzene, C6H6"}, "face": "Ru(10-15)", "about": "Part of a network of reactions for the thermal atomic layer deposition of Ru on itself. The slab was cut from the crystal at rev-vdW-DF2's lattice (a = 2.711, c = 4.276 Å), and is 7.2 Å thick, with its lowest 50% of atoms held. It has narrow (0001) terraces, between steps of both close-packed sorts. In rev-vdW-DF2's tests of this slab with Cl, CO and an adatom, a finer k-mesh than the energies' moved an energy of adsorption by up to 0.01 eV (0.6%), a wider cell (where the site was the same) by 0.01 eV (0.6%), and more held layers by 0.13 eV (7.0%), where the percentages are of those energies' mean size.", "method": "Plane-wave PAW DFT in our DFT code. rev-vdW-DF2 made the structures and vibrations, from starts that learned potentials proposed, and r²SCAN+rVV10, optB88-vdW and RPBE are single points on those structures. optB88-vdW is close kin to rev-vdW-DF2, so their agreement shows little. RPBE has no dispersion, so it binds large fragments too weakly, to the slab and to each other. A star marks what is adsorbed. Energies are electronic, with no zero-point energy unless they say so. PET-MAD ran with D3 dispersion. The slab is Ru100, with its lowest 50 atoms held, in a cell of 1.69 nm² by 25 Å, with a dipole correction. Its k-mesh is 2×2 shifted for structures and 2×2 shifted for energies, which are extrapolated from a Gaussian smearing of 0.2 eV. Each energy had a search for lower electronic states. rev-vdW-DF2's also tested for a magnet, and the other methods have spin only where it found one. In a bond or a structure the slab's atoms are marked (s) and the layer's (l), and z is from the slab's highest atom under the layer alone. Atoms count as bonded within 1.22 times the sum of their covalent radii plus 0.1 Å, and hollows of different stacking aren't told apart. Wavenumbers are with the slab held still, so by the reduced mass the stretch of a bond to one of its atoms is too low, by up to about half where that atom is much the lighter. The layer is held still too, so the stretch of a heavy atom's bond to one of its light atoms can be several times too low. The layer's copies are spectators, and whatever the equation names is added to them. Every structure has that same count, which stay whole on the slab but are arranged anew, and its energy is taken against the layer alone, as its own search arranged it, which needn't be the lowest way. What is added can squeeze the spectators into the rest of a small cell, which can cost more than on a wide face at this coverage. Only a metal atom that is added, bare or in a complex, may bond to spectators, and not if one of its ligands is their like. Any other bond to one counts as another species, and so as another step. Whether such a layer would form, or last at a process's temperature, isn't tested here. Each reactant and product is at its lowest found, in a cell of its own with the whole layer. But Ru(C6H6)(chd)* was sought by landing the free molecule, so a lower form may lie behind a barrier. A path may pass through such a form, and the values still count from the given one.", "the_layer_alone_in_rev-vdW-DF2": {"copies_by_their_bonds": {"O to 3 Ru": 8, "O to 2 Ru": 2}}, "search": "The learned potential PET-MAD began 18 scans and 40 guesses with the bonds half made, tried tops in 64 further arrangements of the spectators, and refined the lowest. DFT tried 2 of its lowest paths, and a lower one may exist. Moves between sites, of the spectators too, are taken to be faster than the step.", "known_errors": ["Against 15 barriers of small molecules on Ru, Rh, Ir and NiAl, derived from measurements (three are those of functionals that match molecular beams, one of them RPBE), the mean absolute error was 0.41 eV (46% of the mean size) in rev-vdW-DF2, 0.50 (55%) in r²SCAN+rVV10, 0.35 (39%) in optB88-vdW and 0.16 (18%) in RPBE. On average rev-vdW-DF2 put the 7 from the gas 0.56 eV (77%) too low, the 5 splittings on the surface 0.29 eV (31%) too low and the 3 recombinations 0.28 eV (22%) too high. In rev-vdW-DF2, 29 differences between them of over 0.2 eV (0.87 on average) were 58% off, and 86% had the right sign. So rev-vdW-DF2 missed our pass mark (0.2 eV and 25%, with differences under 50% off and 85% right in sign). RPBE met it. Trends between faces are barely tested. No measured case had a halogen, a precursor or a large ligand, or was on Mo or a silicide.", "In all 26 whole reactions that were checked against tabulated enthalpies (of metal halides, carbonyls and RuO₄), all four methods put the way from the gaseous precursor to the film too far uphill, by a mean 1.6 to 1.9 eV a molecule (47% to 57% of the mean size). Their spread doesn't show this error, and how it's shared among the steps is unknown.", "That check is of clean faces. Among spectators only two values were checked, water's binding among O on Ru and CO's barrier to burning among O on Rh (with 0.44 of a layer, against the measured 0.5), and the mean absolute error was 0.18 eV (20% of the mean size) in rev-vdW-DF2, 0.33 (37%) in r²SCAN+rVV10, 0.18 (21%) in optB88-vdW and 0.27 (30%) in RPBE. These are too few for a pass.", "A lower arrangement may exist. A fragment that is no step's reactant has seldom had such a start.", "Of 161 random states and tops on covered faces, a search twice as long from another seed found one lower by over 0.1 eV for 29 (18%), by 1.12 eV at most, and only a higher one for 25. It found one for 1 of the 2 that had none.", "In 14 random cases with no spin in the narrower cells, VASP's r²SCAN+rVV10 gave the saddles' heights over their two ends within 0.008 eV of this program's on average (1.0% of their mean size), and 0.04 eV at worst."], "outcome": "The top is a saddle that was converged on DFT's forces, with a negative curvature along its mode. DFT relaxations from its two sides gave the structures before and after it. Those could stop at 0.05 eV/Å, so either may be a shelf and no true minimum.", "top_above_the_reactants_eV": {"covered": {"rev-vdW-DF2": 0.52, "r²SCAN+rVV10": 0.56, "optB88-vdW": 0.57, "RPBE": 0.58, "range": "0.06 eV, 11% of their mean size (0.05 eV without RPBE)"}, "clean": {"rev-vdW-DF2": 0.24, "r²SCAN+rVV10": 0.24, "optB88-vdW": 0.28, "RPBE": 0.28}}, "top_above_the_free_molecule_eV": {"covered": {"rev-vdW-DF2": -2.72, "r²SCAN+rVV10": -3.09, "optB88-vdW": -2.62, "RPBE": 0.53, "range": "3.62 eV, 162% of their mean size (0.47 eV without RPBE)", "signs": "differ, but only by RPBE's"}, "clean": {"rev-vdW-DF2": -3.84, "r²SCAN+rVV10": -4.44, "optB88-vdW": -3.51, "RPBE": -0.75}}, "rise_of_the_top_from_the_clean_face_eV": {"rev-vdW-DF2": 1.12, "r²SCAN+rVV10": 1.35, "optB88-vdW": 0.89, "RPBE": 1.28, "range": "0.46 eV, 40% of their mean size (0.46 eV without RPBE)", "signs": "agree"}, "entrance": "PET-MAD pressed the molecule through the layer onto the slab and lifted it off in several ways, and DFT relaxed only the highest point of the lowest one or two, with the height of its centre held and springs that keep its bonds from stretching far, which can raise it. A point whose layer then moved by over 0.8 Å is passed over, so the easiest way in may be lower. It lay 3.9 Å from the slab, and at -0.68 eV against the free molecule in rev-vdW-DF2. So no clear barrier over the gas was seen, but the potential may hide one further in.", "rates": {"about": "By transition-state theory, at kT/h over the highest in free energy of the top and the two sides, with no tunnelling, diffusion or count of equivalent paths. Where two fragments meet, a constant is per site, and is to be multiplied by both coverages. The adsorbate's atoms vibrate harmonically on a rigid slab, with imaginary modes and those under 50 cm⁻¹ raised to that, which understates the entropy of what is loosely bound. They leave out the layer's own vibrations and the entropy of its arrangements. The products apart have no energy here, so no rise to them is counted.", "°C": [200, 300, 400], "forward": {"rev-vdW-DF2_zero_point_change_to_the_top_eV": -0.14, "rev-vdW-DF2_prefactor_over_the_top_at_300_°C_per_s": "5.4e+12", "log10_rate_constant_per_s": {"rev-vdW-DF2": [8.6, 9.4, 10.0], "r²SCAN+rVV10": [8.2, 9.0, 9.6], "optB88-vdW": [8.1, 9.0, 9.6], "RPBE": [8.0, 8.9, 9.5], "range": [0.6, 0.5, 0.5], "range_without_RPBE": [0.5, 0.4, 0.4]}}, "from_the_gas": {"about": "Of an ideal gas that is trapped at every collision, and then either leaves or takes this step, on 15 sites a nm². It assumes a free way to where the path begins, which may be a ready hole in the layer, so the real chance may be orders of magnitude lower.", "collisions_per_site_and_s_at_10_Pa": [5000.0, 4600.0, 4200.0], "log10_chance_per_collision_if_the_way_in_is_free": {"rev-vdW-DF2": [0.0, 0.0, 0.0], "r²SCAN+rVV10": [0.0, 0.0, 0.0], "optB88-vdW": [0.0, 0.0, 0.0], "RPBE": [-10.3, -9.5, -8.9], "range": [10.3, 9.5, 8.9], "range_without_RPBE": [0.0, 0.0, 0.0]}}}, "in_rev-vdW-DF2": {"apart": {"Ru(C6H6)(chd)*": "Ru to 5 Ru; C to 1 Ru (×4); C to 2 Ru"}, "along_the_path": {"before": {"eV_against_the_top_on_the_structures_mesh": -0.52, "parting_C22–H23_Å": 1.14, "bonded": "Ru to 5 Ru; C to 1 Ru (×4); C to 2 Ru; H to 1 Ru"}, "top": {"eV_against_the_top_on_the_structures_mesh": 0.0, "parting_C22–H23_Å": 1.68, "bonded": "Ru to 5 Ru; C to 1 Ru (×4); C to 3 Ru; H to 1 Ru"}, "after": {"eV_against_the_top_on_the_structures_mesh": -0.18, "parting_C22–H23_Å": 2.8, "bonded": "Ru to 5 Ru; C to 1 Ru (×4); C to 3 Ru; H to 2 Ru"}}, "at_the_top": {"bonds_to_the_slab_Å": {"Ru1–Ru(s)": [2.69, 2.7, 2.74, 2.75, 2.81], "C16–Ru(s)": [2.25], "C18–Ru(s)": [2.16], "C20–Ru(s)": [2.36], "C22–Ru(s)": [2.13, 2.27, 2.5], "H23–Ru(s)": [1.65], "C24–Ru(s)": [2.18]}, "own_bonds_Å": {"Ru1–C2": 2.2, "Ru1–C4": 2.21, "C2–C4": 1.43, "Ru1–C6": 2.3, "C4–C6": 1.42, "C6–C8": 1.51, "C8–C11": 1.54, "Ru1–C14": 2.31, "C2–C14": 1.42, "C11–C14": 1.51, "C16–C18": 1.46, "C18–C20": 1.42, "C20–C22": 1.46, "C22–C24": 1.48, "Ru1–C26": 2.28, "C16–C26": 1.48, "C24–C26": 1.47}, "bader_charge_e": -0.19, "bader_charges_e": {"Ru1": 0.35, "C2": -0.1, "C4": -0.11, "C6": -0.1, "C8": 0.05, "C11": 0.04, "C14": -0.1, "C16": -0.1, "C18": -0.11, "C20": -0.1, "C22": -0.24, "C24": -0.13, "C26": -0.1}, "work_function_eV": {"the_layer_alone": 5.87, "with_it": 4.91}, "wavenumbers_cm-1": "703i 74 98 99 119 124 151 159 184 201 239 245 261 297 300 310 347 413 424 499 531 535 537 554 562 565 589 671 771 779 795 812 821 830 848 853 854 878 886 903 924 955 973 986 996 1001 1025 1092 1095 1111 1120 1150 1179 1210 1238 1245 1281 1290 1308 1310 1336 1381 1387 1408 1420 1451 1454 1865 2880 2919 2930 2950 2969 2969 2983 3005 3020 3043 3050 3092 3103", "to_the_nearest_spectators_Å": ["H15–O(l) 2.09", "H25–O(l) 2.37", "H5–O(l) 2.56"], "structure_Å": "Ru1 0.00 0.00 0.76; C2 -1.59 1.11 1.81; H3 -2.40 1.65 1.29; C4 -0.34 1.74 2.07; H5 -0.14 2.77 1.75; C6 0.61 0.94 2.77; H7 1.64 1.32 2.79; C8 0.18 0.11 3.95; H9 0.16 0.76 4.84; H10 0.93 -0.66 4.17; C11 -1.20 -0.52 3.70; H12 -1.96 -0.12 4.40; H13 -1.20 -1.61 3.87; C14 -1.71 -0.21 2.30; H15 -2.57 -0.80 2.01; C16 2.19 -1.61 1.70; H17 2.45 -0.86 2.46; C18 3.12 -2.74 1.69; H19 3.95 -2.75 2.40; C20 2.74 -3.96 1.06; H21 3.32 -4.87 1.25; C22 1.39 -4.15 0.52; H23 1.06 -5.76 0.90; C24 0.36 -3.25 1.09; H25 -0.45 -3.75 1.64; C26 0.76 -1.95 1.66; H27 0.25 -1.80 2.61; Ru(s) -0.54 1.18 -1.61; Ru(s) 0.74 -1.21 -1.59; Ru(s) -1.84 -1.09 -0.87; Ru(s) 1.41 2.17 -0.19; Ru(s) 2.65 -0.34 -0.10; Ru(s) 4.11 -2.51 -0.21; Ru(s) 2.06 -3.61 -1.57; Ru(s) 0.75 -5.76 -0.72; Ru(s) -0.55 -3.43 -0.88; O(l) -3.96 -2.23 1.35; O(l) -2.64 -4.61 1.36; O(l) 1.88 3.91 0.68"}}, "doubts": ["Some of these results are doubtful; see the notes after them."], "notes_on_the_results": {"doubts": ["Ru(C6H6)(chd)* has a ring that lies on the surface, and holds its Ru by only one carbon, so it's well on the way to splitting.", "Ru(C6H6)(chd)* on the clean face has a ring that lies on the slab, and holds its Ru by only one carbon, so it's well on the way to splitting.", "In rev-vdW-DF2 2 of 4 starts of Ru(C6H6)(chd)* on the clean face didn't stay as they were. The lowest of those became Ru(chd)* + C6H6*, 0.92 eV below the given state, which may be short-lived."]}, "run_times": ["a search for a fragment's layers with the learned potential PET-MAD (140 atoms): 4,876 s on 16 vCPUs (AMD EPYC).", "anneals by molecular dynamics, and relaxations with a learned potential, and not DFT (110 atoms): 48 s on one shared H100.", "relaxations with a learned potential, and not DFT (110 atoms): 1 s on one shared H100.", "rev-vdW-DF2 relaxation of a slab in our DFT code, 5 runs (110 atoms): 116 to 188 s each on 16 vCPUs (AMD EPYC, Intel Xeon).", "rev-vdW-DF2 single point on a slab in our DFT code, with a search for lower electronic states, 4 runs (110 to 137 atoms): 81 to 1,042 s each on 16 vCPUs (AMD EPYC).", "a search for a fragment's poses with the learned potential PET-MAD (127 atoms): 1,795 s on 16 vCPUs (AMD EPYC).", "a search for a step's saddles with the learned potential PET-MAD, 2 runs (127 to 137 atoms): 1,588 to 2,350 s each on 16 vCPUs (AMD EPYC, Intel Xeon).", "a search for a fragment's poses among spectators with the learned potential PET-MAD (137 atoms): 1,637 s on 16 vCPUs (Intel Xeon).", "rev-vdW-DF2 search for a saddle and its ends in our DFT code, with the learned potential PET-MAD choosing the steps (137 atoms): 2,471 s on 16 vCPUs (Intel Xeon).", "r²SCAN+rVV10 single point on a slab in our DFT code, with a search for lower electronic states, 2 runs (110 to 137 atoms): 335 to 336 s each on 16 vCPUs (AMD EPYC).", "optB88-vdW single point on a slab in our DFT code, with a search for lower electronic states, 2 runs (110 to 137 atoms): 96 to 120 s each on 16 vCPUs (AMD EPYC, Intel Xeon).", "RPBE single point on a slab in our DFT code, with a search for lower electronic states, 2 runs (110 to 137 atoms): 58 to 61 s each on 16 vCPUs (AMD EPYC).", "rev-vdW-DF2 force constants of an adsorbate by finite differences in our DFT code, 5 runs (137 atoms): 1,551 to 5,003 s each on 16 vCPUs (AMD EPYC, Intel Xeon)."]}